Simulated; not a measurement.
{"formula": "La3Zn2Ge", "space_group": "P-3m1", "property": "electric field gradients and quadrupole couplings", "method": {"name": "r²SCAN", "program": "dft", "known_error": "In our tests on 74 crystals, 83 quadrupole couplings of various elements lay typically 10% from the measured ones, and within 25% four times in five, though small ones can be far off."}, "notes": ["The gradients are for atoms at rest. Vzz is the tensor's principal value of largest size. A coupling is the size of eQVzz/h, for the isotope's tabulated quadrupole moment Q (Stone, IAEA, INDC(NDS)-0833, 2021). A site's number counts its element's sites in the structure's order."], "caution": "Some of these results are doubtful; see the notes after them.", "values": {"sites": {"La1": {"Vzz_1e21_V_per_m2": -0.44, "asymmetry": 0.0, "Vzz_axis": "along c (towards a neighbouring Ge)", "isotope": "139La", "quadrupole_coupling_size_MHz": 2.2, "highest_NQR_line_MHz": 0.472}, "La2": {"Vzz_1e21_V_per_m2": 1.45, "asymmetry": 0.0, "Vzz_axis": "along c (towards a neighbouring Zn)", "isotope": "139La", "quadrupole_coupling_size_MHz": 7.22, "highest_NQR_line_MHz": 1.55}, "Zn": {"Vzz_1e21_V_per_m2": 0.9, "asymmetry": 0.0, "isotope": "67Zn", "quadrupole_coupling_size_MHz": 2.67, "highest_NQR_line_MHz": 0.8}, "Ge": {"Vzz_1e21_V_per_m2": 0.96, "asymmetry": 0.0, "isotope": "73Ge", "quadrupole_coupling_size_MHz": 4.55, "highest_NQR_line_MHz": 0.759}}}, "structure": {"cell": {"a": 5.299, "c": 6.542}, "sites": [["La", "1a", 0, 0, 0], ["La", "2d", "1/3", "2/3", 0.3464], ["Zn", "2d", "1/3", "2/3", 0.8698], ["Ge", "1b", 0, 0, 0.5]], "relaxed_in": "r²SCAN", "starting_structure": "a calculated one from the Alexandria database"}, "ground_state": {"method": "r²SCAN", "program": "dft", "energy_above_hull_meV_per_atom": 78, "magnetic_order": "none"}, "notes_on_the_results": {"notes": ["At Zn and Ge, a coarser mesh of k-points may change the gradient by up to a quarter, or by 0.04 × 10²¹ V/m² where it is small."]}, "run_times": {"this_property": ["r²SCAN single point with electric field gradients (6 atoms, 3,159 k-points): 14 s on 16 vCPUs (AMD EPYC).", "r²SCAN single point with electric field gradients (6 atoms, 1,152 k-points): 18 s on 4 vCPUs (AMD EPYC).", "Together these used 4.9 vCPU-minutes."]}}